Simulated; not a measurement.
{"formula": "ScFeAl", "space_group": "Amm2", "property": "magnetocrystalline anisotropy and orbital moments", "method": {"name": "r²SCAN with spin–orbit coupling, in the projected form, by second variation, summed by tetrahedra, without the spins' canting", "program": "dft", "known_error": "On 20 ferromagnetic metals in our tests, given their measured structures and orders, it had the measured easy direction for 16 and the anisotropy constant within a factor of two for 10, but another order can reverse its sign. r²SCAN has no unique form for spins that can tilt. On 60 random magnets with small cells, in the DFT code but with smearing, older PAW data and coarser k-meshes, the spin–orbit part in its multicollinear form, which we trust less, differed from the projected form's by a median of 21%, and had the other sign for 6."}, "notes": ["The anisotropy is for 0 K, and includes the dipolar energy. We haven't tested the orbital moments against measurements.", "An element's sites are numbered as they come in the structure.", "The remaining notes are on the crystal's structure and ground state.", "r²SCAN puts the magnetic metals Cr, Fe and Co too low in energy beside many of their compounds, so one that has been made can seem unstable, most of all where that element is among its competing phases.", "r²SCAN can give a metal moments that are too large, or that the real one lacks, and can choose the wrong order."], "caution": "Some of these results are doubtful; see the notes after them.", "values": {"anisotropy_constant_MJ_per_m3": 0.017, "anisotropy_energy_meV_per_magnetic_atom": 0.005, "easy_axis": "a", "hard_axis": "c", "direction_is_clear_of_the_k_point_error": false, "spin_magnetisation_T": 0.41, "orbital_moments_μB": {"spins along a": {"Sc1": -0.001, "Fe1": 0.053, "Fe2": 0.063, "Fe3": 0.052, "Al1": 0.0, "Al2": -0.002}, "spins along b": {"Sc1": -0.006, "Fe1": 0.049, "Fe2": 0.073, "Fe3": 0.048, "Al1": -0.002, "Al2": -0.002}}}, "structure": {"cell": {"a": 8.438, "b": 5.202, "c": 8.866}, "sites": [["Sc", "4c", 0.176, 0, 0], ["Sc", "4c", 0.303, 0, 0.3369], ["Fe", "2a", 0, 0, 0.4978], ["Fe", "2b", 0.5, 0, 0.8374], ["Fe", "4d", 0, 0.2341, 0.2552], ["Al", "4c", 0.239, 0, 0.6767], ["Al", "4e", 0.5, 0.2463, 0.0823]], "relaxed_in": "r²SCAN", "starting_structure": "a calculated one from the Materials Project"}, "ground_state": {"method": "r²SCAN", "program": "dft", "energy_above_hull_meV_per_atom": 1, "magnetic_order": "ferromagnetic"}, "notes_on_the_results": {"notes": ["Spin–orbit coupling is added to the collinear state by second variation. In r²SCAN the spin moments within atomic spheres are Sc1 −0.46, Sc2 −0.27, Fe1 2.53, Fe2 2.50, Fe3 2.44, Al1 −0.05 μB. The magnetic atoms are taken to be those of Fe1, Fe2 and Fe3.", "The easiest direction comes out as a. Spins along b cost 0.0050 meV per magnetic atom more, and along c, the hardest, 0.0435. The barrier between the first two is K = 0.0165 MJ/m³, to within about 0.0321 from the k-points and how they are summed. K is too near its error, so which direction is easier isn't settled.", "In meV per magnetic atom, the energy along b less that along a is made of +0.045 from spin–orbit coupling in second variation with smearing, −0.001 from removing the smearing and −0.040 from the dipolar fields between the atoms (without a sample's shape). Half the change in each element's spin–orbit energy is Sc −0.003, Fe +0.047, Al +0.001. That splits what two elements cause together equally between them, and would add up to the first part if second order were exact.", "Orbital moments are means over a site's atoms, projected on orthogonalised (Löwdin) atomic orbitals, in second variation, and positive where parallel to the atom's spin.", "The anisotropy field 2|K|/M would be 0.102 T and the hardness 0.35, but no field, magnetic hardness or energy product is given as a value, since K's sign isn't settled.", "The dipolar part is summed over the spin density of the run without spin–orbit coupling. It leaves out each atom's field on itself, taking an atom to be all the points that lie nearest to it. With touching spheres as the atoms, it would be −0.038 meV per magnetic atom, in place of −0.040.", "In its projected form, r²SCAN sees the spin density only along the direction that is being tested, so a tilt of the spins away from that direction has no exchange field. Symmetry lets the spins cant when they lie along some of these directions. The projected form leaves out the energy of that canting, which can exceed the whole anisotropy, and reverse its sign.", "The finest k-mesh has 1,440 points. The directions' energies are summed on it by tetrahedra, which have no smearing but converge more slowly with the k-mesh. The density, the spin and orbital moments and the elements' shares have a Gaussian smearing of 0.1 eV. The PAW data and the cutoff, of 561 eV, are the defaults of the DFT code."]}, "run_times": {"this_property": ["r²SCAN single point (12 atoms, 180 k-points, spin-polarised): 2.0 min on 4 vCPUs (Intel Xeon).", "NumPy and SciPy, dipolar sum over the spin density: 17 s on 4 vCPUs (Intel Xeon).", "r²SCAN single point with force-theorem magnetic anisotropy, continued from the converged state (12 atoms, 180 k-points, 1,440-point k-mesh for the non-self-consistent bands, spin-polarised): 17 min on 4 vCPUs (Intel Xeon).", "Together these used 77 vCPU-minutes."]}}